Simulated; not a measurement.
{"formula": "K3TiS3", "space_group": "C2/m", "property": "magnetic ground state among collinear orders", "method": {"name": "r²SCAN+rVV10", "program": "dft", "known_error": "On insulators without a U in our tests, it told rightly whether a magnet has a net moment or is an antiferromagnet in 124 of 135, missed measured ordered moments by 0.4 μB on average, and gave an order to 9 of 22 that really have none. Its competing phases and elements may have used any of our builds. Put on one zero, their energies agreed within 0.13 meV per atom in nine of ten, but about one magnetic run in fifty ended in another state."}, "caution": "Some of these results are doubtful; see the notes after them.", "structure": {"cell": {"a": 8.377, "b": 12.703, "c": 7.643, "beta": 103.81}, "sites": [["K", "4g", 0, 0.1724, 0], ["K", "4h", 0, 0.2695, 0.5], ["K", "4i", 0.39, 0, 0.1372], ["Ti", "4i", 0.1557, 0, 0.6386], ["S", "4i", 0.1133, 0, 0.3226], ["S", "8j", 0.2102, 0.3526, 0.2265]], "relaxed_in": "r²SCAN+rVV10", "starting_structure": "a calculated one from the Alexandria database"}, "values": {"magnetic_order": "none", "kind_of_order_is_decided_in_this_method": true, "net_moment_μB_per_formula_unit": 0.0}, "ground_state": {"method": "r²SCAN+rVV10", "program": "dft", "energy_above_hull_meV_per_atom": 6}, "notes_on_the_results": {"notes": ["No lower state came from starting with parallel or opposed spins. The first, coarse run had moments, which died in the relaxation.", "At its size, the gap in r²SCAN+rVV10 is typically 20 to 40% too narrow, by our tests, and can be under half the real one."]}}